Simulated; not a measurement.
{"formula": "SrLaGaO4", "space_group": "I4mm", "property": "band gap", "method": {"name": "HSE06, without phonons or spin–orbit coupling, but for the values that name the coupling", "program": "dft"}, "notes": ["HSE06's band edges were sought on its k-mesh, at points where the ground state's bands lie at or near their edges, and where its own levels pointed to a narrower gap. So a place that symmetry doesn't fix is usually taken from those bands, and is only rough.", "Coordinates of k are in the reciprocal axes of the conventional cell."], "structure": {"cell": {"a": 3.849, "c": 12.575}, "sites": [["Sr", "2a", 0, 0, 0], ["La", "2a", 0, 0, 0.2836], ["Ga", "2a", 0, 0, 0.6353], ["O", "2a", 0, 0, 0.4739], ["O", "2a", 0, 0, 0.8068], ["O", "4b", 0, 0.5, 0.147]], "relaxed_in": "r²SCAN", "starting_structure": "a calculated one from the Materials Project"}, "values": {"band_gap_eV": 4.78, "gap_type": "indirect", "valence_top_at": "near k = (0.25, 0.01, 0)", "conduction_bottom_at": "zone-boundary point k = (0, 0, 1)", "least_direct_gap_eV": 5.03, "least_direct_gap_at": "zone-boundary point k = (0, 0, 1)", "band_gap_with_spin_orbit_eV": 4.75}, "ground_state": {"method": "r²SCAN", "program": "dft", "energy_above_hull_meV_per_atom": 0, "band_gap_eV": 3.75, "magnetic_order": "none"}, "notes_on_the_results": {"notes": ["The gap with spin–orbit coupling is HSE06's, less the 0.03 eV that the coupling takes from the gap in r²SCAN on this structure."], "on_the_method": {"known_error": "In our tests on crystals other than halides to which it gave 4 to 6 eV, HSE06 missed 14 measured band gaps by 0.4 eV on average, nearly always too narrow, and 28 edges of absorption by as much, either way."}}, "run_times": {"this_property": ["HSE06 single point with band energies (7 atoms, 75 k-points, bands at 6 k-points): 12 s on 16 vCPUs (AMD EPYC).", "r²SCAN+SOC single point with band energies (7 atoms, 100 k-points, with a search for the band edges over many further k-points): 11 s on 16 vCPUs (AMD EPYC).", "Together these used 6.1 vCPU-minutes.", "Of these, the runs added for a study of the band edges with spin–orbit coupling (methods run: r²SCAN+SOC) used 2.9 vCPU-minutes.", "A calculation may also rest on runs that weren't added for it."]}}